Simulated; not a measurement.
{"formula": "SrHfS3", "space_group": "R3c", "property": "electric field gradients and quadrupole couplings", "method": {"name": "r²SCAN", "program": "dft", "known_error": "In our tests on 74 crystals, 83 quadrupole couplings of various elements lay typically 10% from the measured ones, and within 25% four times in five, though small ones can be far off."}, "notes": ["The gradients are for atoms at rest. Vzz is the tensor's principal value of largest size. A coupling is the size of eQVzz/h, for the isotope's tabulated quadrupole moment Q (Stone, IAEA, INDC(NDS)-0833, 2021).", "Spin–orbit coupling is left out, which can move the gradients at and beside Hf. In our tests it moved some heavy elements' by next to nothing, and Bi's in Bi₂Se₃ by over half.", "The remaining notes are on the crystal's structure and ground state.", "The gap in r²SCAN is typically 20 to 30% too narrow, by our tests.", "With spin–orbit coupling a gap in r²SCAN is usually too narrow, so it needn't be nearer the real one than the gap without."], "caution": "Some of these results are doubtful; see the notes after them.", "structure": {"cell": {"a": 6.983, "c": 16.943}, "sites": [["Sr", "6a", 0, 0, 0], ["Hf", "6a", 0, 0, 0.2325], ["S", "18b", 0.0887, 0.3384, 0.3103]], "relaxed_in": "r²SCAN", "starting_structure": "a calculated one from the Alexandria database"}, "values": {"sites": {"Sr": {"Vzz_1e21_V_per_m2": 4.38, "asymmetry": 0.0, "isotope": "87Sr", "quadrupole_coupling_size_MHz": 32.3, "highest_NQR_line_MHz": 5.38}, "Hf": {"Vzz_1e21_V_per_m2": 2.9, "asymmetry": 0.0, "isotope": "177Hf", "quadrupole_coupling_size_MHz": 236, "highest_NQR_line_MHz": 50.6}, "S": {"Vzz_1e21_V_per_m2": 2.4, "asymmetry": 0.8, "Vzz_axis": "at 19° to its shortest bond (to Hf)", "isotope": "33S", "quadrupole_coupling_size_MHz": 4.03, "highest_NQR_line_MHz": 2.22}}}, "ground_state": {"method": "r²SCAN", "program": "dft", "energy_above_hull_meV_per_atom": 51, "magnetic_order": "none"}, "notes_on_the_results": {"notes": ["By Löwdin's projections, S's p orbital along the axis of Vzz holds 1.54 electrons, and the two across it 1.62 each on average. These counts move charge from anions to cations, so they compare only between sites with like neighbours, and to about 0.03 electron. In our tests an imbalance of under 0.2 electron followed the gradient poorly.", "Where the asymmetry is near 1, Vzz's sign and axis say little.", "The remaining notes are on the crystal's structure and ground state.", "The crystal lies 51 meV per atom above another structure of this formula, one from OQMD in space group Pnma."]}, "run_times": {"this_property": ["r²SCAN single point with electric field gradients (10 atoms, 196 k-points): 10 s on 4 vCPUs (AMD EPYC).", "r²SCAN single point (10 atoms, 196 k-points): 16 s on 4 vCPUs (AMD EPYC).", "Together these used 1.7 vCPU-minutes."]}}